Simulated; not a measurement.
{"formula": "Na2USnS4", "space_group": "P2/m", "property": "altermagnetism and spin splitting", "method": {"name": "r²SCAN", "program": "dft", "known_error": "Its classing of a given order agreed with a second analysis for all 137 antiferromagnets in our tests, so it is as sure as the calculated order and structure."}, "notes": ["The values leave out spin–orbit coupling.", "The remaining notes are on the crystal's structure and ground state.", "A partly filled 5f shell has several states in r²SCAN, and a calculation can end in one that is up to 0.1 eV per atom above the lowest, with another gap and another ranking of the magnetic orders.", "The moments on uranium are the spins alone, without the orbital moment, which opposes the spin and is usually as large or larger. The real moments on uranium, and their order, may be quite different, or they may vanish.", "r²SCAN puts the filled 5f levels of uranium too high and the empty ones too low, so the real gap may be much wider than r²SCAN's.", "With spin–orbit coupling a gap in r²SCAN is usually too narrow, so it needn't be nearer the real one than the gap without.", "r²SCAN can choose the wrong magnetic order, or give one to a crystal that really has none."], "values": {"is_altermagnet": false, "largest_spin_moment_within_a_sphere_μB": 1.93}, "structure": {"cell": {"a": 6.906, "b": 4.081, "c": 7.178, "beta": 109.49}, "sites": [["Na", "1a", 0, 0, 0], ["Na", "1f", 0, 0.5, 0.5], ["U", "1e", 0.5, 0.5, 0], ["Sn", "1g", 0.5, 0, 0.5], ["S", "2m", 0.271, 0, 0.7679], ["S", "2n", 0.2708, 0.5, 0.2343]], "relaxed_in": "r²SCAN", "starting_structure": "a calculated one from the Alexandria database"}, "ground_state": {"method": "r²SCAN", "program": "dft", "energy_above_hull_meV_per_atom": 40, "magnetic_order": "antiferromagnetic"}, "notes_on_the_results": {"notes": ["In the calculated order, spins are parallel out to 6.91 Å, and opposed in all of the U–U pairs at 7.18 Å and in none at 8.02 Å. The real crystal's pattern can be another.", "It isn't an altermagnet, since a translation takes one spin's atoms to the other's, which makes the two spins' bands the same at every k-point. None of the orders that were searched is one."]}}